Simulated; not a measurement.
{"formula": "HoBe13", "space_group": "Fm-3c", "property": "pair of antisites", "of": {"defect": "Be and Ho on each other's sites", "ends_as": "another defect, in which an exchanged atom lies far from the site that it was given", "charge": 0}, "method": {"name": "r²SCAN supercell, relaxed in a fixed cell", "program": "our DFT code", "known_error": "It wasn't checked against measurement; in our tests larger cells changed it by up to 0.52 eV, and may change it by more where the two atoms aren't neighbours or leave their sites."}, "notes": ["Two nearby atoms of unlike elements, from among Be and Ho, were exchanged in a supercell of 112 atoms that repeats every 10.2 Å, and all atoms were relaxed in the fixed cell.", "An element's sites are numbered in the order in which the structure lists them.", "The remaining notes are on the crystal's structure and ground state.", "Ho is calculated as trivalent, with its 4f electrons held in the core, so their moment and levels are left out. Its PAW file is pslibrary's, regenerated with an added f projector that was set by agreement with VASP."], "caution": "Some of these results are doubtful; see the notes after them.", "values": {"energy_to_exchange_two_nearby_atoms_eV": 5.78}, "structure": {"cell": {"a": 10.161}, "sites": [["Ho", "8a", 0.25, 0.25, 0.25], ["Be", "8b", 0, 0, 0], ["Be", "96i", 0, 0.1141, 0.1766]], "relaxed_in": "r²SCAN", "starting_structure": "a calculated one from the Materials Project"}, "ground_state": {"method": "r²SCAN", "program": "our DFT code", "energy_above_hull_meV_per_atom": 0, "magnetic_order_without_4f_moments": "none"}, "notes_on_the_results": {"notes": ["The cheapest pair that stays exchanged is Be1–Ho (4.40 Å), whose exchange takes 5.78 eV.", "The exchanged Ho ends 1.4 Å and the exchanged Be ends 1.3 Å from the site that it was given, so the energy is that of what the swap turns into, and not of a plain pair of antisites. The distances that shorten by 0.4 Å or more, to under 3.6 Å, are 3 Be–Ho from 3.48 to 2.76 Å, 3 Be–Be from 3.14 to 2.02 Å, 6 Be–Be from 2.99 to 2.04 Å, 3 Be–Ho from 4.31 to 3.18 Å, 3 Be–Be from 4.09 to 2.13 Å, 3 Be–Be from 2.99 to 2.33 Å and 34 more, which may include new bonds. In all, 4 Be and 1 Ho move by 1.3 to 2.5 Å.", "The final run's finer k-points lowered the swap's energy by 0.14 eV, which is included. A learned potential (PET-OMat) gave DFT its first guesses, and found no other low minimum by pushing the atoms around this pair, leaving aside any in which it goes back. Also relaxed: Be2–Ho (4.55 Å), 3.43 eV higher. Be2–Ho (2.99 Å) doesn't count, since on relaxing one of the two atoms goes back to its own site. But the exchange of Be2–Ho (2.99 Å) then leaves another defect, with an atom of Be 1.6 Å from the nearest Be site. That takes only about 5.4 eV, on the relaxation's k-points and with no further check, so the crystal may disorder more easily than its swap suggests. A further pair was relaxed only with that potential, which puts Be2–Ho (5.21 Å) higher, though it can misrank them."]}, "run_times": {"this_property": ["Choice of a supercell, 2 runs: 1 to 2 s each on 16 vCPUs (AMD EPYC).", "The learned potential PET-OMat, relaxations of a supercell with an antisite pair, 2 runs (112 atoms, 2 defect positions): 92 to 97 s each on 16 vCPUs (AMD EPYC).", "Our DFT code, r²SCAN relaxation in a fixed cell, 5 runs (112 atoms, 3×3×3 k-mesh): from 34 s (4 steps) to 3.4 min (18 steps) on 16 vCPUs, summing to 6.2 min.", "Our DFT code, r²SCAN single point, 3 runs: from 5 s (28 atoms, 8×8×8 k-mesh) to 3.2 min (112 atoms, 128 k-points) on 16 vCPUs (Intel Xeon), summing to 4.9 min.", "Our DFT code, r²SCAN single point (28 atoms, 108 k-points): 10 s on 4 vCPUs (Intel Xeon).", "Together these used 3.8 vCPU-hours.", "Its runs, timed or not, include those on the perfect crystal."]}}